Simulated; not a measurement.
{"formula": "CsK3S2", "space_group": "P-4m2", "property": "refractive index and optical absorption", "method": {"name": "r²SCAN+rVV10 by independent particles, moved to HSE06's gap, without excitons, local fields, phonons or spin–orbit coupling", "program": "dft", "known_error": "In our tests on 54 crystals with direct gaps over 1.2 eV, it missed the refractive index measured below the gap by 3% on average, while Abbe numbers were about a quarter too high, and absorption near the edge was often only half the measured."}, "notes": ["The onsets share the error of HSE06's gap. In our tests on 150 semiconductors to which it gave 1 to 4 eV, HSE06 missed the measured gap by 0.3 eV on average, and was up to about 1 eV too narrow in ionic ones.", "The remaining notes are on the crystal's structure and ground state.", "The gap in r²SCAN+rVV10 is typically 20 to 30% too narrow, by our tests."], "structure": {"cell": {"a": 5.352, "c": 7.567}, "sites": [["Cs", "1a", 0, 0, 0], ["K", "1b", 0.5, 0.5, 0], ["K", "1c", 0.5, 0.5, 0.5], ["K", "1d", 0, 0, 0.5], ["S", "2g", 0, 0.5, 0.2667]], "relaxed_in": "r²SCAN+rVV10", "starting_structure": "a calculated one from the Open Quantum Materials Database"}, "values": {"refractive_index_at_long_wavelengths": 1.79, "electronic_permittivity": 3.22, "refractive_index_at_589_nm": 1.87, "birefringence_at_long_wavelengths": 0.005, "birefringence_at_589_nm": 0.007, "abbe_number": 14, "onset_of_direct_absorption_at_1_per_μm_eV": 3.51, "onset_above_band_gap_eV": 0.57, "onset_of_direct_absorption_at_10_per_μm_eV": 4.02, "direct_absorption_at_589_nm_per_μm": 0, "efficiency_of_an_ideal_solar_cell_0.5_μm_thick_by_direct_absorption_percent": 1.1}, "ground_state": {"method": "r²SCAN+rVV10", "program": "dft", "energy_above_hull_meV_per_atom": 49, "magnetic_order": "none"}, "notes_on_the_results": {"notes": ["Every transition is moved up by 0.68 eV, which makes the least direct gap 3.15 eV, as in HSE06. The band gap in HSE06 is 2.94 eV, and without phonons nothing is absorbed between the two.", "The transition across r²SCAN+rVV10's least direct gap, at Γ, is forbidden or nearly so: its Kane energy 2|p|²/m is under 0.01 eV. The first transition at that point whose mean Kane energy is 1 eV or more lies 0.36 eV higher.", "Direct absorption that is under 1 per μm, but can still matter in a thick piece, begins at the least direct gap of 3.15 eV.", "The polarisations' onsets lie close together: their spread, from where one reaches 1 per μm to where all do, is 0.01 eV.", "Up to 10 eV, the mean ε₂, smoothed by 0.1 eV, has peaks of 5.5 at 4.7 eV, 4.0 at 6.4 eV and 3.3 at 9.2 eV.", "Sunlight (AM1.5G) offers 2.2 mA/cm² above the band gap of 2.94 eV, of which a film 500 nm thick on a mirror, with no reflection at its front, absorbs 0.4 by direct transitions. With only the radiative loss of a perfect absorber with that gap, a film's efficiency would be 1.1%.", "The remaining notes are on the crystal's structure and ground state.", "Another structure of this formula, one from Alexandria in space group Pmc2_1, lies 34 meV per atom below the crystal."]}, "run_times": {"this_property": ["HSE06 single point with band energies (6 atoms, 75 k-points, bands at 5 k-points): 12 s on 16 vCPUs (Intel Xeon).", "r²SCAN+rVV10 single point with independent-particle optics (6 atoms, 72 k-points, 62 bands, k·p interpolation between the k-points): 35 s on 4 vCPUs (Intel Xeon).", "r²SCAN+rVV10 single point with independent-particle optics (6 atoms, 72 k-points, 1 k-point for the optics, 13 empty bands): 25 s on 4 vCPUs (Intel Xeon).", "Together these used 7.2 vCPU-minutes."]}}